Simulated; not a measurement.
{"formula": "Rh2SeSCl2", "space_group": "Cm", "property": "effective masses", "method": {"name": "r²SCAN+rVV10 without spin–orbit coupling or phonons, as the bare bands' conductivity masses, averaged over each edge's carriers at 300 K", "program": "The DFT code and BoltzTraP2 26.3.1", "known_error": "We have no test on the edges of a gap that may lie between d levels, whose masses depend strongly on the functional."}, "notes": ["The layers lie in the bc plane.", "A carrier's mass is the harmonic mean over directions.", "The distance to the next band is the least at one k-point, among the states within 0.1 eV of the edge.", "Coordinates of k are in the reciprocal axes of the conventional cell."], "caution": "Some of these results are doubtful; see the notes after them.", "values": {"electron_mass_mₑ": 0.65, "electron_masses_by_direction_mₑ": {"at 8° from c": 0.34, "along b": 0.89, "at 8° from the normal to the bc plane": 2.0}, "electron_mass_within_layers_mₑ": 0.49, "electron_density_of_states_mass_mₑ": 0.97, "effective_density_of_conduction_states_at_300_K_per_cm3": 2.4e+19, "conduction_bottom_at": "zone-boundary point k = (1, 0, −0.5)", "distance_to_the_next_conduction_band_eV": 0.58, "hole_mass_mₑ": 1.6, "hole_masses_by_direction_mₑ": {"at 19° from a": 0.84, "along b": 2.2, "at 19° from the normal to the ab plane": 4.0}, "hole_mass_within_layers_mₑ": 1.7, "hole_density_of_states_mass_mₑ": 2.8, "effective_density_of_valence_states_at_300_K_per_cm3": 1.2e+20, "valence_top_at": "near k = (1.04, 0, −0.4)", "distance_to_the_next_valence_band_eV": 0.34}, "structure": {"cell": {"a": 12.501, "b": 3.431, "c": 6.315, "beta": 117.33}, "sites": [["Rh", "2a", 0, 0, 0], ["Rh", "2a", 0.4956, 0, 0.4783], ["Se", "2a", 0.616, 0, 0.2712], ["S", "2a", 0.8963, 0, 0.2208], ["Cl", "2a", 0.1196, 0, 0.7797], ["Cl", "2a", 0.3714, 0, 0.6968]], "relaxed_in": "r²SCAN+rVV10", "starting_structure": "a calculated one from the Open Quantum Materials Database"}, "ground_state": {"method": "r²SCAN+rVV10", "program": "dft", "energy_above_hull_meV_per_atom": 21, "magnetic_order": "none"}, "notes_on_the_results": {"notes": ["The gap of these bands, 1.01 eV, is well under HSE06's with spin–orbit coupling, 1.98, but HSE06 can overstate the gaps of such compounds, so either may be the nearer.", "The remaining notes are on the crystal's structure and ground state.", "In our tests on compounds of Rh, Ir, Pd, Pt or Au with oxygen or a halogen, so narrow a gap in r²SCAN+rVV10 was typically 45 to 65% narrower than HSE06's, which may itself be too wide."]}, "run_times": {"this_property": ["r²SCAN+rVV10 single point with band energies, 2 runs (6 atoms, 80 k-points): 8 s (bands at 1 k-point) and 17 s (bands at 137 k-points) on 4 vCPUs (Intel Xeon).", "r²SCAN+rVV10 single point with band energies, 4 runs (6 atoms, 80 k-points): from 6 s (bands at 259 k-points) to 11 s (bands at 320 k-points) on 16 vCPUs (AMD EPYC), summing to 35 s.", "BoltzTraP2, band interpolation and Boltzmann transport (6 atoms, 4 bands, 646 irreducible k-points): 10 s on 4 vCPUs (Intel Xeon).", "Together these used 12 vCPU-minutes."]}}